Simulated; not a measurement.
{"title": "Selective deposition: the packing of a layer of Si(nPr)Cl₃ [trichloro(propyl)silane] on amorphous SiO₂ with 4.1 OH per nm²", "series": [{"series": "Selective deposition: a layer of Si(nPr)Cl₃ [trichloro(propyl)silane] on each surface", "what_changes": "the surface"}, {"series": "Selective deposition: a layer of each inhibitor on amorphous SiO₂ with 4.1 OH per nm²", "what_changes": "the inhibitor"}], "layer": "a layer of SiC₃H₇Cl₂ from Si(nPr)Cl₃, held by Si–O bonds, in place of some of the face's H", "equation": "Si(nPr)Cl₃ + H* → SiC₃H₇Cl₂* + HCl", "notation": "A star marks what is bound to the surface.", "method": {"slab": "The slab was cut from a glass that the learned potential PET-MAD-S 1.6 quenched from the melt, and that r²SCAN+rVV10 relaxed to zero stress. Its lower part is held, and the cut bonds there are capped with H or OH. That potential chose which silanols to condense, and annealed the top, and r²SCAN+rVV10 then chose among several forms. For this record DFT relaxed all but the 34 held atoms of the slab's 101 (Si₂₉H₁₂O₆₀), in a periodic cell of 12.05 by 12.04 Å at 91° (1.45 nm²) that is 30 Å high.", "dft": "Plane-wave PAW DFT, with a cutoff of 540 eV (around which the plane waves fade out), the Γ point alone, Gaussian smearing of 0.01 eV and a dipole correction. Each gas is one molecule in a box, at the same cutoff. Structures were converged on r²SCAN+rVV10's own forces, nearly always to 0.04 eV/Å, and to 0.1 unless a doubt says otherwise, by our optimiser, in which a learned potential only chooses the next point. Each energy is then a single point with a search for lower electronic states, magnetic ones included. The values in HSE06-D3(BJ), optB88-vdW, rev-vdW-DF2 and ωB97M-V are such single points on r²SCAN+rVV10's structures, and not those methods' own minima or saddles.", "form": "Its form is the product of a first reaction on the clean face: exchange of its Cl with the face's O–H.", "search": "Molecules were added one at a time, from 405 starts in all, which the potential PET-MAD (PET-MAD-S 1.6, learned from r²SCAN without spin), with D3(BJ) added, relaxed and ranked. In that search each took the lowest site that was left, and the earlier ones kept theirs, though DFT may have preferred other sites at each coverage. The best were also annealed from 450 K with a second learned potential. At each listed coverage DFT took a few steps from the best few of each search, and relaxed the lowest. A lower packing may exist."}, "known_errors": ["This method's transition states missed our check against measurements: r²SCAN+rVV10 put 18 of 19, mostly of small molecules on silicon and metals, lower against the gas than experiments do, and was off by 0.38 eV on average (76% of their mean size, or 3.7 decades in a rate at 250 °C), and rev-vdW-DF2 by 0.30 eV (59%). A second check judged r²SCAN+rVV10's mean errors by pass marks that we fixed beforehand. Its measurements are mostly of small molecules, and its desorptions mostly of weakly bound ones, near 200 K. The 55 free-energy barriers to desorption from metals were 22% off, mostly too high, which passes, but is no better than guessing one value for all (rev-vdW-DF2 was 30% off, mostly too low, and misses). Without Au and Ag r²SCAN+rVV10's error is 32%, which would miss. The 31 on bare oxides and graphite were 18% off, which passes (rev-vdW-DF2 was 29% off, and misses). The 20 prefactors of desorption were 1.5 decades off, mostly too high, which only just passes, but is no better than guessing one value for all. The 16 free-energy barriers to a first reaction on metals were 26% off, mostly too low, which misses (rev-vdW-DF2 was 26% off, mostly too low, and misses). The 14 free-energy barriers to a layer's decomposition on metals were 51% off, mostly too high, which misses, and is no better than guessing one value for all (rev-vdW-DF2 was 50% off, and misses). The worst was four times too high, in a perfect layer that left its fragments no free site, and 3 more layers gave no value. The 10 chances that a precursor reacts at a collision were 4.2 decades off, too high in 8, which misses, and is no better than guessing one value for all (rev-vdW-DF2 was 4.0 decades off, too high in 8, and misses). About half of those references are our estimates from the dose that saturates a face, whereas the calculation is for its best site. The 12 chances that H₂ or CH₄ reacts at a collision with a metal were 1.6 decades off, too high in 12, which passes (rev-vdW-DF2 was 1.0 decades off, too high in 10, and passes). The 43 full layers' densities were 27% off, which misses. On metals the outcome was right for 42 of 43 molecules that react on heating, and 18 of 27 that leave whole, which misses. Another 5 of its slowest cases hadn't ended. No rate was checked for a precursor of Mo, Ru or Hf, on a native oxide, or for any precursor on a layer.", "Of 30 random early layers that were searched again, twice as hard and from another seed, 28 (nine on conductors) were compared in r²SCAN+rVV10, as the other two had since been given another form. The full layer's count changed in 10 (36%), by one molecule in seven and by two in three, so its density is rough. At the same coverage the mean energy of adding moved by 0.05 eV on average (4% of its mean size), either way. The first molecule's moved by over 0.1 eV in five, and by 0.69 eV (32%) at most.", "This is one patch of 1.5 nm² of one glass, whose sites differ from each other and from other patches'. It has strained small rings, and hollows about 5 Å deep.", "Every molecule takes one form, that of the first on the clean face, and counts only if it lies about as close to the face as that. Later reactions, such as further bonds to the face or cross-links, are left out, as are the barriers to adding each molecule. The cell holds a whole number of molecules, so the density comes in steps of 0.69 per nm². A real layer has disorder and gaps that so small a cell can't show.", "Energies are electronic ones, extrapolated to no smearing, with no zero-point, thermal or entropy terms and no spin–orbit coupling. They hold for this slab and coverage, and the slab's size wasn't varied for this case.", "These are calculated steps on ideal slabs, and no forecast of whether or where a film grows, even where the methods agree. A rule that we built on such steps called 22 of 50 published cases of selective deposition rightly (44%), where always saying “no selectivity” gets 25.", "The SiO₂ slab isn't in its lowest form. The values here count from the slab as it was prepared, unless they say otherwise."], "coverages": {"about": "An energy of adding is the equation's, for each molecule that was added since the row before, and is negative where that is favourable. Heights are those of each molecule's top atom above the clean face's four highest heavy atoms. The hidden share and the widest opening (a circle's diameter) are of the molecules' van der Waals spheres, seen from straight above. The spacing is the mean distance to the nearest molecule's foot. Charges are Bader's, for each molecule's largest fragment. All but the energies are r²SCAN+rVV10's.", "in_order": [{"molecules": 0, "per_nm2": 0.0, "protons_on_the_face": {"O–H": 6}, "dipole_e_Å": -0.49, "levels_from_the_vacuum_eV": {"highest_filled": -8.16, "lowest_empty": -1.93}}, {"molecules": 1, "per_nm2": 0.7, "energy_of_adding_eV": {"r²SCAN+rVV10": -0.7, "rev-vdW-DF2": -0.65, "optB88-vdW": -0.85, "HSE06-D3(BJ)": -0.81, "ωB97M-V": -0.76}, "bonds_to_the_face": {"Si–O": {"for_each_molecule": 1.0, "mean_Å": 1.61}}, "heights_Å": [3.3], "spacing_Å": 12.0, "hidden_share": 0.26, "widest_opening_Å": 8.8, "charge_e": 0.87, "protons_on_the_face": {"O–H": 5}, "dipole_e_Å": -0.54, "levels_from_the_vacuum_eV": {"highest_filled": -8.11, "lowest_empty": -1.97}}, {"molecules": 2, "per_nm2": 1.4, "bonds_to_the_face": {"Si–O": {"for_each_molecule": 1.0, "mean_Å": 1.62}}, "heights_Å": [2.7, 3.4], "spacing_Å": 8.2, "hidden_share": 0.54, "widest_opening_Å": 4.9, "charge_e": 0.86, "protons_on_the_face": {"O–H": 4}, "dipole_e_Å": -0.61, "levels_from_the_vacuum_eV": {"highest_filled": -7.78, "lowest_empty": -2.06}}, {"molecules": 3, "per_nm2": 2.1, "bonds_to_the_face": {"Si–O": {"for_each_molecule": 1.0, "mean_Å": 1.62}}, "heights_Å": [3.1, 3.2, 5.7], "spacing_Å": 5.1, "hidden_share": 0.7, "widest_opening_Å": 2.9, "charge_e": 0.85, "protons_on_the_face": {"O–H": 3}, "dipole_e_Å": -0.16, "levels_from_the_vacuum_eV": {"highest_filled": -7.57, "lowest_empty": -1.48}}, {"molecules": 4, "per_nm2": 2.8, "is": "the full layer", "bonds_to_the_face": {"Si–O": {"for_each_molecule": 1.0, "mean_Å": 1.63}}, "heights_Å": [2.5, 3.0, 4.6, 6.2], "spacing_Å": 4.8, "hidden_share": 0.9, "widest_opening_Å": 2.2, "charge_e": 0.85, "protons_on_the_face": {"O–H": 2}, "dipole_e_Å": -0.48, "levels_from_the_vacuum_eV": {"highest_filled": -7.45, "lowest_empty": -1.86}}, {"molecules": 5, "per_nm2": 3.4, "is": "one more than the full layer", "bonds_to_the_face": {"Si–O": {"for_each_molecule": 1.0, "mean_Å": 1.62}}, "heights_Å": [4.6, 5.1, 5.3, 5.6, 6.4], "spacing_Å": 4.4, "hidden_share": 0.96, "widest_opening_Å": 0.9, "charge_e": 0.85, "protons_on_the_face": {"O–H": 1}, "dipole_e_Å": 0.27, "levels_from_the_vacuum_eV": {"highest_filled": -7.15, "lowest_empty": -0.99}}]}, "full_layer": {"criterion": "By our own criterion the layer is full once further molecules would each gain over 0.5 eV less than the first, on average. That is the least limit that we use.", "molecules": 4, "per_nm2": 2.8, "count_by_each_method_among_the_listed_coverages": {"r²SCAN+rVV10": 4, "rev-vdW-DF2": 3, "optB88-vdW": 4, "HSE06-D3(BJ)": 3, "ωB97M-V": 4}}, "values": [{"quantity": "the energy of adding the first molecule", "eV": {"r²SCAN+rVV10": -0.7, "rev-vdW-DF2": -0.65, "optB88-vdW": -0.85, "HSE06-D3(BJ)": -0.81, "ωB97M-V": -0.76}, "agreement": "The slab's 5 methods with dispersion agree on the sign, and span 0.20 eV, or 29% of r²SCAN+rVV10's value."}, {"quantity": "the mean energy of adding a molecule, up to the full layer", "eV": {"r²SCAN+rVV10": -0.49, "rev-vdW-DF2": -0.41, "optB88-vdW": -0.67, "HSE06-D3(BJ)": -0.56, "ωB97M-V": -0.62}, "agreement": "The slab's 5 methods with dispersion agree on the sign, and span 0.26 eV, or 53% of r²SCAN+rVV10's value."}], "structure": {"about": "The full layer as r²SCAN+rVV10 relaxed it, in Å, without the hydrogens on carbon. The vacuum lies along +z.", "cell_in_the_plane": [[12.05, 0.0], [-0.18, 12.04]], "molecules": ["Si 11.96 0.30 17.06; C 15.19 2.37 15.38; C 13.78 1.84 15.58; C 13.69 0.87 16.77; Cl 11.24 0.85 18.89; Cl 11.79 -1.75 17.01", "Si 5.86 6.25 16.03; C 7.83 8.55 17.44; C 6.32 8.74 17.39; C 5.64 8.06 16.20; Cl 4.62 5.52 14.57; Cl 5.37 5.35 17.80", "Si 12.21 5.67 17.53; C 15.09 8.01 19.43; C 14.18 6.82 19.19; C 13.63 6.81 17.75; Cl 10.59 6.40 18.55; Cl 12.65 3.84 18.29", "Si 7.24 2.15 17.75; C 9.38 3.69 21.04; C 8.40 2.82 20.27; C 8.31 3.23 18.80; Cl 5.32 2.00 18.43; Cl 7.94 0.22 17.76"], "atoms_of_the_face_that_they_are_bonded_to": "O 10.99 0.89 15.90; O 7.37 5.81 15.63; O 7.26 2.72 16.21; O 11.72 5.42 15.98"}, "notes_on_the_results": {"doubts": ["By r²SCAN+rVV10 this form wouldn't be taken up in 100 s at 100 Pa and then stay for a second, between 100 and 300 °C, so the layer may not form."]}, "run_times": ["search for a layer's packing with the learned potential PET-MAD and D3(BJ), 6 runs (114 to 179 atoms): 369 to 687 s each on 32 vCPUs (AMD EPYC, Intel Xeon).", "r²SCAN+rVV10 relaxation, with the learned potential PET-MAD choosing the steps, 3 runs (101 to 137 atoms): 21 to 131 s each on 16 vCPUs (AMD EPYC).", "r²SCAN+rVV10 single point, with a search for lower electronic states, 8 runs (101 to 161 atoms): 47 to 107 s each on 16 vCPUs (AMD EPYC, Intel Xeon).", "anneals by molecular dynamics, and relaxations with a learned potential, and not DFT, 5 runs (113 to 161 atoms): 31 to 103 s each on one shared H100.", "r²SCAN+rVV10 start of a relaxation, with the learned potential PET-MAD choosing the steps, 25 runs (113 to 161 atoms): 38 to 141 s each on 16 vCPUs (AMD EPYC, Intel Xeon).", "r²SCAN+rVV10 relaxation of a molecule in the DFT code, with the learned potential PET-MAD choosing the steps, 2 runs (2 to 14 atoms): 14 to 35 s each on 8 vCPUs (AMD EPYC, Intel Xeon).", "r²SCAN+rVV10 single point of a molecule in the DFT code, with a search for lower electronic states, 2 runs (2 to 14 atoms): 13 to 42 s each on 8 vCPUs (AMD EPYC).", "search for a layer's weakest molecule with the learned potential PET-MAD and D3(BJ) (153 atoms): 132 s on 16 vCPUs (AMD EPYC).", "rev-vdW-DF2 single point, with a search for lower electronic states, 7 runs (101 to 161 atoms): 34 to 77 s each on 16 vCPUs (AMD EPYC, Intel Xeon).", "optB88-vdW single point, with a search for lower electronic states, 7 runs (101 to 161 atoms): 41 to 75 s each on 16 vCPUs (AMD EPYC, Intel Xeon).", "HSE06-D3(BJ) single point, with a search for lower electronic states, 7 runs (101 to 161 atoms): 13 to 19 s each on one H200.", "ωB97M-V single point, with a search for lower electronic states, 7 runs (101 to 161 atoms): 25 to 34 s each on one H200.", "rev-vdW-DF2 single point of a molecule in the DFT code, with a search for lower electronic states, 2 runs (2 to 14 atoms): 12 to 29 s each on 8 vCPUs (AMD EPYC, Intel Xeon).", "optB88-vdW single point of a molecule in the DFT code, with a search for lower electronic states, 2 runs (2 to 14 atoms): 13 to 32 s each on 8 vCPUs (AMD EPYC, Intel Xeon).", "HSE06-D3(BJ) single point of a molecule in the DFT code, with a search for lower electronic states, 2 runs (2 to 14 atoms): 13 to 51 s each on 8 vCPUs (Intel Xeon).", "ωB97M-V single point of a molecule in the DFT code, with a search for lower electronic states, 2 runs (2 to 14 atoms): 46 to 207 s each on 8 vCPUs (Intel Xeon)."]}